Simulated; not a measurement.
{"formula": "WO3", "space_group": "P-42_1m", "property": "vacancy", "of": {"defect": "O vacancy", "site": ["O", "4e", 0.2437, 0.7437, 0.5093], "charge": 0}, "method": {"name": "r²SCAN supercell, relaxed in a fixed cell", "program": "dft", "known_error": "In 25 pure metals the vacancy's energy was 0.3 eV from the measured one on average and up to 1.1 eV off, and O's in twelve oxides 0.8 eV and up to 1.9; no alloy or metallic compound was checked, and of magnetic compounds only two oxides, whose O vacancies were 0.3 and 0.9 eV too high."}, "notes": ["It is in a supercell of 64 atoms that repeats every 10.7 Å.", "In the compound the chemical potential of O is at most its element's, and wherever it is lower, the vacancy costs less by as much.", "This functional tends to spread electrons that may really be localised, with a distortion and a deep level, and no starting structure was made to localise a single one.", "Only the neutral defect was calculated, though in a crystal with a gap a charged one may cost less.", "An element's sites are numbered in the order in which the structure lists them.", "The values leave out spin–orbit coupling.", "The remaining notes are on the crystal's structure and ground state.", "The gap in r²SCAN is typically 20 to 30% too narrow, by our tests."], "caution": "Some of these results are doubtful; see the notes after them.", "structure": {"cell": {"a": 7.563, "c": 3.901}, "sites": [["W", "4e", 0.2309, 0.7309, 0.0599], ["O", "4e", 0.2437, 0.7437, 0.5093], ["O", "8f", 0.0057, 0.2509, 0.005]], "relaxed_in": "r²SCAN", "starting_structure": "a calculated one from the Materials Project"}, "values": {"formation_energy_with_its_atom_put_in_its_element_eV": 3.48, "the_same_with_no_atom_moved_eV": 5.69, "element_as": "O₂ molecules", "change_of_net_moment_muB": 0.0}, "ground_state": {"method": "r²SCAN", "program": "dft", "energy_above_hull_meV_per_atom": 0, "magnetic_order": "none"}, "notes_on_the_results": {"notes": ["Of the sites that DFT relaxed, the cheapest is O1. The energy with no atom moved is rough, since it adds the gain by relaxing as found on the relaxation's coarser k-points.", "Relaxing moves the nearest atom, W, by 0.52 Å outwards. The only distance that shortens by 0.4 Å or more, to under 3.6 Å, is O–W, from 2.15 to 1.74 Å.", "The crystal's gap in r²SCAN is 1.63 eV, and the vacancy leaves 2.0 electrons in the conduction band or near it. Electrons or holes crowd the band of so small a cell, and an estimate of that, 0.29 eV, has been taken off the energy. Even so, the vacancy's energy can lie 0.5 eV from a lone one's.", "The final run's finer k-points raised the vacancy's energy by 0.15 eV, which is included. A learned potential (PET-OMat) finds the crystal itself ready to distort, which may be its own error, so DFT started from the undistorted crystal. Other minima weren't looked for, and one may be lower. Also relaxed: O2, 0.27 eV higher (its largest move is O's 0.52 Å and its highest filled level lies about 1.6 eV above the valence band)."]}, "run_times": {"this_property": ["The learned potential PET-OMat, relaxations of a supercell with a vacancy (63 atoms, 2 defect positions): 2.7 min on 16 vCPUs (AMD EPYC).", "r²SCAN relaxation in a fixed cell, 3 runs (2×2×2 k-mesh): from 31 s (64 atoms, 10 steps) to 55 s (63 atoms, 11 steps) on 16 vCPUs (AMD EPYC), summing to 2.0 min.", "r²SCAN single point, 7 runs: from 15 s (63 atoms, 2×2×2 k-mesh) to 33 s (63 atoms, 2×2×2 k-mesh, spin-polarised) on 16 vCPUs (AMD EPYC), summing to 2.8 min.", "r²SCAN single point, 4 runs: from 8 s (16 atoms, 32 k-points) to 1.8 min (63 atoms, 2×2×2 k-mesh, spin-polarised) on 4 vCPUs, summing to 3.6 min.", "Together these used 2.2 vCPU-hours.", "Its runs, timed or not, include those on the perfect crystal, but not any shared ones behind its element's energy."]}}